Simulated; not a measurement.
{"formula": "Hf2Pd2InBi", "space_group": "I-42d", "property": "band gap under pressure", "method": {"name": "r²SCAN, from cells of slightly less and more volume with the shape and atoms relaxed, at 0 K", "program": "dft", "known_error": "In our tests of r²SCAN on nine mostly stiff crystals without moments, the gap's dE/d ln V was on average 1.0 eV from the measured one and its dE/dP 7 meV per GPa, though a soft crystal's error per GPa can be many times that."}, "notes": ["The slopes leave out spin–orbit coupling, which can change them.", "The remaining notes are on the crystal's structure and ground state.", "Without spin–orbit coupling, the gap in r²SCAN of a compound of Pb, Bi or Po can be far wider than the real one, as it is in PbTe and Bi₂Te₃."], "caution": "Some of these results are doubtful; see the notes after them.", "values": {"gap_slope_with_pressure_meV_per_GPa": 5.5, "gap_slope_with_log_volume_eV": -0.67, "least_direct_gap_slope_with_log_volume_eV": -0.67, "hydrostatic_bulk_modulus_GPa": 123}, "structure": {"cell": {"a": 6.383, "c": 12.807}, "sites": [["Hf", "8c", 0, 0, 0.2441], ["Pd", "8d", 0.2478, 0.25, 0.125], ["In", "4a", 0, 0, 0], ["Bi", "4b", 0, 0, 0.5]], "relaxed_in": "r²SCAN", "starting_structure": "a calculated one from the Open Quantum Materials Database"}, "ground_state": {"method": "r²SCAN", "program": "dft", "energy_above_hull_meV_per_atom": 0, "band_gap_eV": 0.38, "band_gap_with_spin_orbit_eV": 0.38, "magnetic_order": "none"}, "notes_on_the_results": {"notes": ["With 1% less and more volume (steps of 0.01 in ln V), and the shape and atoms relaxed, the pressure changes by +1.25 and −1.20 GPa, which is a bulk modulus of 123 GPa. Each 1% of volume changes a by 0.33% and c by 0.35%.", "The r²SCAN gap changes by +7 meV when squeezed and by −7 meV when stretched, so dE/d ln V is −0.67 eV and dE/dP is 5.5 meV per GPa.", "The gap stays direct, so the least direct gap has nearly the same slope.", "A slope of under 1 eV in the volume is within the method's error, so even its sign is unsure."]}, "run_times": {"this_property": ["r²SCAN relaxation in a fixed cell, 5 runs (12 atoms, 147 k-points): from 9 s (1 step) to 19 s (4 steps) on 16 vCPUs (AMD EPYC), summing to 73 s.", "r²SCAN single point with band energies, 3 runs (12 atoms, 5×5×5 k-mesh, bands at 31 k-points): 34 to 37 s each on 4 vCPUs (AMD EPYC), summing to 1.8 min.", "Together these used 27 vCPU-minutes."]}}